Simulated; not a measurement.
{"formula": "Sm2Zn(SO4)2(TeO3)2", "space_group": "P-1", "property": "relaxed structure and formation energy", "method": {"name": "r²SCAN", "program": "our DFT code", "known_error": "On compounds of trivalent lanthanides with 4f in the core in our tests, it missed measured volumes by 1.5% and five formation enthalpies by 0.1 eV per atom on average. Its competing phases and elements may have used one too. Put on one zero, their energies agreed within 0.13 meV per atom in nine of ten, but about one magnetic run in fifty ended in another state."}, "notes": ["A learned potential took the relaxation's first steps, and DFT finished it. No distortion of lower symmetry was looked for, except any that an order of spins or orbitals brings, so the crystal may be unstable against one.", "The values with spin–orbit coupling rest on a further run, with no atom moved. All the others leave it out.", "The hull is built from a list of measured and predicted phases of these elements, in the same method. Most of those were relaxed by a learned potential and then loosely by DFT, which in a few left the potential's cell as it was.", "A label such as O1 counts that element's sites, in the structure's order.", "Our list of phases has no other structure of this formula, so none was compared.", "Sm is calculated as trivalent, with its 4f electrons held in the core, so their moment and levels are left out. Its PAW file is pslibrary's, regenerated with an added f projector that was set by agreement with VASP.", "Holding 4f in the core leaves false steps in formation energy from one lanthanide to the next. In our tests against measurement, and relative to La₂O₃, the sesquioxides in plain r²SCAN are bound too weakly by 0.4 eV for each Pr, 0.25 for Nd and 0.1 for Sm, and too strongly by up to 0.1 for Tb to Er and 0.2 for Tm. Gd's and Lu's, with 4f in the valence, are 0.15 and 0.2 too weak on that scale. The steps are smaller in alloys. The energy above the hull mostly cancels these steps. A frozen 4f shell overstates the lanthanides' contraction. In our r²SCAN tests against measured cells, insulators' volumes were typically 2% too large with Pr or Nd and 1 to 2% too small with Dy to Tm, against 0.5% too large with Y, La or Lu. Sm's empty 4f level may really lie below the conduction band, and narrow the gap.", "The gap in r²SCAN is usually too narrow, unless a real 4f level lies inside it.", "Its values with spin–orbit coupling are our DFT code's without it, plus the changes that VASP finds in r²SCAN, since our DFT code can't add it with our PAW files that hold 4f electrons in the core."], "values": {"formation_energy_eV_per_atom": -2.071, "energy_above_hull_meV_per_atom": 0, "band_gap_eV": 4.6, "gap_is_direct": false, "least_direct_gap_eV": 4.82, "density_g_per_cm3": 5.1, "volume_Å3_per_atom": 14.1, "magnetic_order_without_4f_moments": "none", "formation_energy_with_spin_orbit_eV_per_atom": -2.064, "band_gap_with_spin_orbit_eV": 4.56, "least_direct_gap_with_spin_orbit_eV": 4.78, "dimensions_of_bonding": 3, "is_polar": false, "nearest_neighbours_Å": {"S–O": 1.47, "Te–O": 1.88, "Zn–O": 2.03, "Sm–O": 2.33}, "neighbours": {"Sm": "8 O at 2.33 to 2.55 Å", "Zn": "6 O (2 at 2.03 and 4 at 2.12 Å) [ZnO₆ octahedron, angles 86 to 94°]", "Te": "3 O (2 at 1.88 and 1 at 1.90 Å) [TeO₃ trigonal pyramid]", "S": "4 O (3 at 1.47 and 1 at 1.50 Å)", "O1 and O7": "1 S at 1.47 Å and 1 Sm at 2.38 to 2.49 Å", "O2": "1 S at 1.47 Å and 1 Zn at 2.12 Å (S–O–Zn 136°)", "O3": "1 S at 1.50 Å and 2 Sm at 2.47 and 2.55 Å", "O4 and O6": "1 Te at 1.88 to 1.90 Å, 1 Zn at 2.03 to 2.12 Å and 1 Sm at 2.33 to 2.53 Å", "O5": "1 Te at 1.88 Å and 2 Sm at 2.37 and 2.39 Å"}, "shortest_distances_of_other_pairs_Å": {"Sm–Zn": 3.47, "Sm–Sm": 3.89}, "lowest_mixture_of_other_formulas": [{"formula": "Sm2Te4SO14", "space_group": "P-1", "share_of_atoms": 0.5, "formation_energy_eV_per_atom": -1.91, "structure_is_by_analogy": true}, {"formula": "Sm2(SO4)3", "space_group": "C2/c", "share_of_atoms": 0.405, "formation_energy_eV_per_atom": -2.319, "structure_is_from": "the Materials Project"}, {"formula": "ZnO", "space_group": "P6_3mc", "share_of_atoms": 0.095, "formation_energy_eV_per_atom": -1.636, "structure_is_from": "the Materials Project"}], "energy_above_that_mixture_meV_per_atom": -22}, "structure": {"cell": {"a": 5.314, "b": 7.912, "c": 8.184, "alpha": 64.3, "beta": 73.12, "gamma": 85.99}, "sites": [["Sm", "2i", 0.0834, 0.2507, 0.5168], ["Zn", "1a", 0, 0, 0], ["Te", "2i", 0.4815, 0.7312, 0.1573], ["S", "2i", 0.2312, 0.7521, 0.7529], ["O", "2i", 0.0964, 0.5918, 0.7591], ["O", "2i", 0.1256, 0.774, 0.929], ["O", "2i", 0.1786, 0.9205, 0.5893], ["O", "2i", 0.2497, 0.9241, 0.1628], ["O", "2i", 0.2542, 0.5647, 0.3911], ["O", "2i", 0.2813, 0.1908, 0.7543], ["O", "2i", 0.4835, 0.2707, 0.281]], "relaxed_in": "r²SCAN", "before_relaxation": {"source": "a calculated one from the Materials Project", "space_group": "P-1", "cell": {"a": 5.372, "b": 8.025, "c": 8.273, "alpha": 63.98, "beta": 73.23, "gamma": 85.82}, "sites": [["Sm", "2i", 0.0875, 0.2523, 0.5144], ["Zn", "1a", 0, 0, 0], ["Te", "2i", 0.4809, 0.7332, 0.1583], ["S", "2i", 0.2304, 0.7526, 0.7533], ["O", "2i", 0.0971, 0.5942, 0.758], ["O", "2i", 0.1246, 0.7722, 0.9297], ["O", "2i", 0.1781, 0.9211, 0.5904], ["O", "2i", 0.2494, 0.9261, 0.1626], ["O", "2i", 0.251, 0.5663, 0.3914], ["O", "2i", 0.2803, 0.1916, 0.7526], ["O", "2i", 0.4857, 0.272, 0.2786]]}}, "notes_on_the_results": {"notes": ["Through its 8 O, Sm shares edges with 2 Sm, 1 Zn, 1 Te and 1 S, and corners with 2 Te and 2 S. Through its 6 O, Zn shares edges with 2 Sm, and corners with 4 Te and 2 S. Through its 3 O, Te shares an edge with 1 Sm, and corners with 2 Sm and 2 Zn. Through its 4 O, S shares an edge with 1 Sm, and corners with 2 Sm and 1 Zn.", "The formation energy is relative to rhombohedral Sm, hcp Zn, trigonal Te, orthorhombic S₈ and O₂ molecules.", "The relaxed crystal is itself among the listed phases, one from the Materials Project, and the Materials Project or the COD lists a sample in its space group.", "No moments survive from a start with parallel spins.", "The band gap is indirect, from the zone-boundary point k = (0, 0, 0.5) to the zone-boundary point k = (0.5, −0.5, 0). The least direct gap lies at a point near k = (0.14, 0.24, 0.45). Here k is in the reciprocal axes of the conventional cell.", "In VASP's r²SCAN, the gap with spin–orbit coupling is 4.55 eV, against 4.60 eV without it."]}, "run_times": {"relaxation_and_ground_state": ["The learned potential PET-OMat, first guess at the structure, which DFT may not use (21 atoms): 11 s on 4 vCPUs (AMD EPYC).", "Our DFT code, r²SCAN single point, 2 runs (21 atoms): 14 s (45 k-points, spin-polarised) and 18 s (140 k-points) on 16 vCPUs (AMD EPYC).", "Our DFT code, r²SCAN relaxation (21 atoms, 45 k-points, 7 steps): 15 s on 16 vCPUs (AMD EPYC).", "Our DFT code, r²SCAN single point with band energies, 2 runs (21 atoms, 45 k-points): 7 s (bands at 44 k-points) and 14 s (bands at 150 k-points) on 16 vCPUs (AMD EPYC)."]}}